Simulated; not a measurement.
{"formula": "CsC8", "space_group": "P6/mmm", "property": "electric field gradients and quadrupole couplings", "method": {"name": "r²SCAN", "program": "dft", "known_error": "In our tests on 74 crystals, 83 quadrupole couplings of various elements lay typically 10% from the measured ones, and within 25% four times in five, though small ones can be far off."}, "notes": ["The gradients are for atoms at rest. Vzz is the tensor's principal value of largest size. A coupling is the size of eQVzz/h, for the isotope's tabulated quadrupole moment Q (Stone, IAEA, INDC(NDS)-0833, 2021). A site's number counts its element's sites in the structure's order."], "caution": "Some of these results are doubtful; see the notes after them.", "structure": {"cell": {"a": 4.95, "c": 6.047}, "sites": [["Cs", "1a", 0, 0, 0], ["C", "2d", "1/3", "2/3", 0.5], ["C", "6m", 0.1665, 0.333, 0.5]], "relaxed_in": "r²SCAN", "starting_structure": "a calculated one from the Materials Project"}, "values": {"sites": {"Cs": {"Vzz_1e21_V_per_m2": -16.5, "asymmetry": 0.0, "Vzz_axis": "along c", "isotope": "133Cs", "quadrupole_coupling_size_MHz": 1.36, "highest_NQR_line_MHz": 0.292}, "C1": {"Vzz_1e21_V_per_m2": 1.72, "asymmetry": 0.0}, "C2": {"Vzz_1e21_V_per_m2": 1.61, "asymmetry": 0.01}}}, "ground_state": {"method": "r²SCAN", "program": "dft", "energy_above_hull_meV_per_atom": 0, "magnetic_order": "none"}, "notes_on_the_results": {"notes": ["At C1 and C2, a coarser mesh of k-points may change the gradient by up to a quarter, or by 0.04 × 10²¹ V/m² where it is small."]}, "run_times": {"this_property": ["r²SCAN single point with electric field gradients (9 atoms, 4,046 k-points): 5 s on 16 vCPUs (AMD EPYC).", "r²SCAN single point with electric field gradients (9 atoms, 1,859 k-points): 8 s on 4 vCPUs (AMD EPYC).", "Together these used 1.9 vCPU-minutes."]}}